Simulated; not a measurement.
{"title": "Ligand exchange on a hydrogen-ended face, on Si(111), with one H on each top Si atom: Si₂Cl₆ binds at Si–H and loses Cl as HCl", "sort": "ligand exchange on a hydrogen-ended face", "process": "Steps of this sort occur in a precursor's half-cycle of atomic layer deposition. These molecules and this surface are one of many combinations that were calculated for comparison, and need not be a working process.", "equation": "Si–H* + Si₂Cl₆ → Si–Si(SiCl₃)Cl₂* + HCl", "notation": "A star marks what is bound to the surface. SiCl₃ is trichlorosilyl.", "surface": "Si(111), with one H on each top Si atom", "molecules": ["Si₂Cl₆, hexachlorodisilane (HCDS)", "HCl, hydrogen chloride"], "series": [{"series": "on several surfaces: Si₂Cl₆ binds at X–H and loses Cl as HCl", "what_changes": "the surface", "here": "Si(111), with one H on each top Si atom"}, {"series": "on Si(111), with one H on each top Si atom: a precursor of Si binds at Si–H and loses Cl as HCl", "what_changes": "the rest of the precursor", "here": "Si₂Cl₆"}], "method": {"slab": "The slab was cut from the bulk crystal, with 3 bilayers and an H-capped back. The lowest bilayer and its H are held. The cell has r²SCAN+rVV10's own lattice constants. For this record DFT relaxed all but the 27 held atoms of the slab's 72 (Si₅₄H₁₈), in a periodic cell of 11.53 by 11.53 Å at 120° (1.15 nm²) that is 30 Å high. Any DFT that went into making the slab beforehand, as for its lattice constants, was done in our DFT code, another plane-wave PAW code.", "dft": "Plane-wave PAW DFT in VASP 6.6.1, with a cutoff of 500 eV, a 2×2 mesh of k-points shifted from Γ by 0.5 and 0.5 of a step, Gaussian smearing of 0.01 eV and a dipole correction. Each gas is one molecule in a box, at the same cutoff. The PAW datasets are VASP's Cl_h, H_GW and Si, whose projectors are applied in real space on slabs. Structures were converged on r²SCAN+rVV10's own forces, to 0.03 eV/Å unless a doubt says otherwise, by our optimiser, in which a learned potential only chooses the next point. Each energy is then a single point from a fresh start, with its total moment held at a whole number. Where a closed shell on a slab had orbitals that polarise easily, or a narrow gap, a start with opposed moments was tried too, and a triplet if that won, if the gap was narrow or, in r²SCAN+rVV10, if one atom had filled and empty levels close together. A molecule with a small gap was tried at other total moments. Other methods began from r²SCAN+rVV10's moments, and on a slab kept an open shell's total. The lowest state is given, and that search can miss a lower one. The values in HSE06-D3(BJ), rev-vdW-DF2 and RPBE are such single points on r²SCAN+rVV10's structures, and not those methods' own minima or saddles. RPBE has no dispersion term, so can put a state that dispersion binds, as it does a large adsorbed molecule, far too high. Short launches in RPBE start each run, seed its spins, and print the charges of r²SCAN+rVV10's orbitals, which they then hold still. Their energies and forces, of which VASP can warn, aren't used.", "search": "Paths were searched with the potential PET-MAD (PET-MAD-S 1.6, learned from r²SCAN without spin), with D3(BJ) added. From 2 choices of reacting atoms it relaxed 218 poses with the bonds half made, tried to climb from 30 of them to saddles, and drove the bonds from 20 other starts, and found 39 paths, repeats included. A second learned potential made 131 further searches for saddles and relaxed 200 poses of the adsorbed gas. 6 of the lowest paths were then tried in DFT. The record gives one that runs downhill from the gas if there is one, and otherwise the lowest, preferring those without side reactions. Each saddle has a negative curvature in DFT, and was followed down on both sides. A lower path, or another reaction altogether, may exist. Any barrier between the gas and the path's start wasn't searched for in DFT.", "clusters": "A value “on a cluster” is the slab's in HSE06-D3(BJ), plus the named method's less HSE06-D3(BJ)'s on H10Cl6Si6, which is cut from each structure around the reacting atoms, with H on its 9 cut bonds. A gas is its own cluster. Those runs are PySCF's, all-electron and scalar-relativistic (X2C), with density fitting and no counterpoise correction. The functionals are in x2c-TZVPPall with added diffuse functions, and the VV10 and rVV10 terms are evaluated on densities that were converged without them. Whatever the cluster leaves out, such as most of a molecule's binding by dispersion, stays the hybrid's. As a test of the cut, the change from r²SCAN+rVV10 to HSE06-D3(BJ) in the barrier differs by 0.09 eV between cluster and slab, or 4% of that value. In six other cases, ωB97M-V's values on a cluster lay a mean 0.07 eV (6%) from its values on the whole slab in our DFT code, mostly binding more, and 0.19 eV (25%) for one adsorption.", "zero_point_terms": "They are harmonic, from the vibrations of 13 atoms at and around the reacting bonds, with all the others held. Each is for r²SCAN+rVV10's own states, and needn't suit a method whose value is between others. DFT's are from central differences of 0.03 Å, which soften the turning of an X–H, so that a free H₂'s or HF's reads up to about 200i cm⁻¹. "}, "known_errors": ["This sort of step hasn't been checked against measurements. Where 17 of our saddles' energies from the gas were set against experiments, mostly for small molecules on silicon and metals, r²SCAN+rVV10 was off by 0.38 eV on average (70% of their mean size), and too low in 16. On the same structures the error was 0.30 eV (55%) in rev-vdW-DF2, 0.28 eV (51%) in RPBE. These checks, and any counts of repeated searches, are from calculations in our DFT code, another code. On our DFT code's structures for 81 cases, VASP's barriers and energies differed from that code's by a mean 0.016 eV in r²SCAN+rVV10 (1.4% of their mean size), by 0.009 eV or less in HSE06-D3(BJ) and RPBE (under 1%), and by 0.031 eV in rev-vdW-DF2 (3%). In the 38 quickest of 64 cases that were repeated whole, r²SCAN+rVV10's values differed by a median 0.013 eV (1%). But three of those searches ended with another path or site, and had values up to fourfold, or 1.5 eV, apart.", "In 97 random steps of this kind, searched with one potential, a second search with twice the tries found a path more than 0.1 eV lower, or one with no barrier, in 16, where barriers averaged 0.9 eV. Three slower ones hadn't ended, and neither search can find a mechanism that wasn't among its routes.", "In our DFT code, a finer k-mesh moved barriers and reaction energies by under 0.01 eV on average (under 1%), and by 0.17 eV at most.", "Energies are electronic ones, extrapolated to no smearing, with no zero-point, thermal or entropy terms and no spin–orbit coupling. They hold for this slab and coverage, and the slab's size wasn't varied for this case."], "reacting_bonds": {"site_and_mechanism": "at a SiH bonded to three Si, with that group's own hydrogen", "bonds_to_form": ["H67–Cl79", "Si73–Si49"], "bonds_to_break": ["Si49–H67", "Si73–Cl79"]}, "outcome": "One saddle was found on the path.", "values": [{"quantity": "barrier", "definition": "The energy of the saddle less that of the adsorbed complex. The path itself starts 0.03 eV above the latter, and no barrier between those two was calculated.", "eV": {"r²SCAN+rVV10": 2.44, "HSE06-D3(BJ)": 2.38, "rev-vdW-DF2": 2.2, "RPBE": 3.05, "ωB97M-V on a cluster": 2.69}, "agreement": "The slab's 3 methods with dispersion span 0.24 eV, or 10% of r²SCAN+rVV10's value.", "zero_point_term_to_add_eV": {"r²SCAN+rVV10": -0.1}}, {"quantity": "saddle's energy from the gas", "definition": "The energy of the saddle less that of the reactants apart. It's negative where the saddle lies below the gas's level.", "eV": {"r²SCAN+rVV10": 2.1, "HSE06-D3(BJ)": 1.88, "rev-vdW-DF2": 1.83, "RPBE": 3.22, "ωB97M-V on a cluster": 2.23}, "agreement": "The slab's 3 methods with dispersion agree on the sign, and span 0.27 eV, or 13% of r²SCAN+rVV10's value. RPBE, without dispersion, has the same sign as r²SCAN+rVV10.", "zero_point_term_to_add_eV": {"r²SCAN+rVV10": -0.09}}, {"quantity": "reverse barrier", "definition": "The energy of the saddle less that of the path's end.", "eV": {"r²SCAN+rVV10": 1.75, "HSE06-D3(BJ)": 1.94, "rev-vdW-DF2": 1.66, "RPBE": 1.91, "ωB97M-V on a cluster": 2.06}, "agreement": "The slab's 3 methods with dispersion span 0.28 eV, or 16% of r²SCAN+rVV10's value.", "zero_point_term_to_add_eV": {"r²SCAN+rVV10": -0.06}}, {"quantity": "largest rise", "definition": "Each method's own largest rise from one state to a later one, between the reactants and the products, among the states that it calculated. In r²SCAN+rVV10 it's from the adsorbed complex to the saddle.", "eV": {"r²SCAN+rVV10": 2.44, "HSE06-D3(BJ)": 2.38, "rev-vdW-DF2": 2.2, "RPBE": 3.22, "ωB97M-V on a cluster": 2.69}, "agreement": "The slab's 3 methods with dispersion span 0.24 eV, or 10% of r²SCAN+rVV10's value.", "zero_point_term_to_add_eV": {"r²SCAN+rVV10": -0.1}}, {"quantity": "adsorption energy", "definition": "The energy of the adsorbed complex less that of the reactants apart. It's negative where the gas binds, before it reacts. Only places near the reacting sites were searched.", "eV": {"r²SCAN+rVV10": -0.34, "HSE06-D3(BJ)": -0.5, "rev-vdW-DF2": -0.37, "RPBE": 0.17, "ωB97M-V on a cluster": -0.46}, "agreement": "The slab's 3 methods with dispersion agree on the sign, and span 0.16 eV, or 47% of r²SCAN+rVV10's value. RPBE, without dispersion, has the opposite sign to r²SCAN+rVV10.", "zero_point_term_to_add_eV": {"r²SCAN+rVV10": 0.01}}, {"quantity": "reaction energy", "definition": "The energy of the products apart less that of the reactants apart. It's negative where the step releases energy. The surface after was relaxed from this path's end, and may not be in its lowest form.", "eV": {"r²SCAN+rVV10": 0.55, "HSE06-D3(BJ)": 0.18, "rev-vdW-DF2": 0.39, "RPBE": 1.27, "ωB97M-V on a cluster": 0.38}, "agreement": "The slab's 3 methods with dispersion agree on the sign, and span 0.37 eV, or 67% of r²SCAN+rVV10's value. RPBE, without dispersion, has the same sign as r²SCAN+rVV10.", "zero_point_term_to_add_eV": {"r²SCAN+rVV10": -0.05}}, {"quantity": "reaction energy before anything leaves", "definition": "The energy of the path's end less that of the reactants apart.", "eV": {"r²SCAN+rVV10": 0.35, "HSE06-D3(BJ)": -0.06, "rev-vdW-DF2": 0.17, "RPBE": 1.31, "ωB97M-V on a cluster": 0.16}, "agreement": "The slab's 3 methods with dispersion disagree on the sign, and span 0.41 eV, or 117% of r²SCAN+rVV10's value. RPBE, without dispersion, has the same sign as r²SCAN+rVV10.", "zero_point_term_to_add_eV": {"r²SCAN+rVV10": -0.03}}, {"quantity": "desorption energy of what leaves", "definition": "The energy of the products apart less that of the path's end. It includes the surface's relaxation afterwards, and no barrier to it was searched for.", "eV": {"r²SCAN+rVV10": 0.2, "HSE06-D3(BJ)": 0.24, "rev-vdW-DF2": 0.22, "RPBE": -0.04, "ωB97M-V on a cluster": 0.22}, "agreement": "The slab's 3 methods with dispersion agree on the sign, and span 0.04 eV, or 20% of r²SCAN+rVV10's value. RPBE, without dispersion, has the opposite sign to r²SCAN+rVV10.", "zero_point_term_to_add_eV": {"r²SCAN+rVV10": -0.02}}], "rate_constants": {"about": "log₁₀ of rates in s⁻¹ over one saddle at one site, by harmonic transition-state theory. Each takes its method's energies, and r²SCAN+rVV10's quantum vibrations of the atoms that the zero-point terms cover, with those under 50 cm⁻¹ raised to that. The spread is that of the methods with dispersion. It isn't the whole error, since tunnelling, other paths, anharmonic motion and the other atoms' entropy are left out. None is given where a barrier is too low for the theory, or from a molecule that the method binds by under 3kT. They haven't been checked against measurements, and aren't rates of growth or etching.", "tables": [{"of": "From the gas over the saddle. It's for a free site and an ideal gas at 1 Torr, and holds while adsorbed molecules mostly desorb again. None is given where they would mostly fill the site.", "rates": [{"celsius": 100, "log10_per_second": {"r²SCAN+rVV10": -27.8, "HSE06-D3(BJ)": -24.8, "rev-vdW-DF2": -24.1, "RPBE": -42.9, "ωB97M-V on a cluster": -29.4}, "spread_in_decades": 5.3}, {"celsius": 200, "log10_per_second": {"r²SCAN+rVV10": -21.8, "HSE06-D3(BJ)": -19.4, "rev-vdW-DF2": -18.9, "RPBE": -33.7, "ωB97M-V on a cluster": -23.1}, "spread_in_decades": 4.2}, {"celsius": 300, "log10_per_second": {"r²SCAN+rVV10": -17.8, "HSE06-D3(BJ)": -15.9, "rev-vdW-DF2": -15.4, "RPBE": -27.7, "ωB97M-V on a cluster": -18.9}, "spread_in_decades": 3.5}, {"celsius": 400, "log10_per_second": {"r²SCAN+rVV10": -15.0, "HSE06-D3(BJ)": -13.3, "rev-vdW-DF2": -13.0, "RPBE": -23.4, "ωB97M-V on a cluster": -15.9}, "spread_in_decades": 2.9}]}, {"of": "From the adsorbed complex over the saddle. The molecule can desorb instead, so this doesn't rank gases by how readily they react.", "rates": [{"celsius": 100, "log10_per_second": {"r²SCAN+rVV10": -19.4, "HSE06-D3(BJ)": -18.6, "rev-vdW-DF2": -16.3, "RPBE": null, "ωB97M-V on a cluster": -22.8}, "spread_in_decades": 6.5}, {"celsius": 200, "log10_per_second": {"r²SCAN+rVV10": -12.7, "HSE06-D3(BJ)": -12.0, "rev-vdW-DF2": -10.2, "RPBE": null, "ωB97M-V on a cluster": -15.3}, "spread_in_decades": 5.1}, {"celsius": 300, "log10_per_second": {"r²SCAN+rVV10": -8.3, "HSE06-D3(BJ)": -7.7, "rev-vdW-DF2": -6.2, "RPBE": null, "ωB97M-V on a cluster": -10.4}, "spread_in_decades": 4.2}, {"celsius": 400, "log10_per_second": {"r²SCAN+rVV10": -5.2, "HSE06-D3(BJ)": -4.7, "rev-vdW-DF2": -3.4, "RPBE": null, "ωB97M-V on a cluster": -7.0}, "spread_in_decades": 3.6}]}, {"of": "Backwards from the path's end over the saddle. The molecule can desorb instead, so this doesn't rank gases by how readily they react.", "rates": [{"celsius": 100, "log10_per_second": {"r²SCAN+rVV10": -11.7, "HSE06-D3(BJ)": -14.2, "rev-vdW-DF2": -10.4, "RPBE": null, "ωB97M-V on a cluster": -15.9}, "spread_in_decades": 5.5}, {"celsius": 200, "log10_per_second": {"r²SCAN+rVV10": -6.9, "HSE06-D3(BJ)": -8.9, "rev-vdW-DF2": -5.9, "RPBE": null, "ωB97M-V on a cluster": -10.2}, "spread_in_decades": 4.3}, {"celsius": 300, "log10_per_second": {"r²SCAN+rVV10": -3.8, "HSE06-D3(BJ)": -5.4, "rev-vdW-DF2": -3.0, "RPBE": null, "ωB97M-V on a cluster": -6.5}, "spread_in_decades": 3.5}, {"celsius": 400, "log10_per_second": {"r²SCAN+rVV10": -1.6, "HSE06-D3(BJ)": -3.0, "rev-vdW-DF2": -0.9, "RPBE": null, "ωB97M-V on a cluster": -3.9}, "spread_in_decades": 3.0}]}]}, "notes": ["A separate search over sites and conformers found no product of this equation alone that lies more than 0.05 eV below this path's.", "HSE06-D3(BJ)'s exact exchange is on VASP's coarser grid (PRECFOCK = Fast). "], "states": {"about": "All of these are r²SCAN+rVV10's, unless a key names another method. An atom's number is its place in the cell, and a bonded neighbour is any atom within about 1.3 times the sum of the covalent radii, which at a saddle can be a mere contact. Energies count from the surface before the step, with any arriving gas far away. An imaginary wavenumber is from DFT's curvature along a direction that the optimiser's model gave, so its size is roughly a lower limit. Stiff vibrations are the harmonic ones above 1300 cm⁻¹, of the atoms around the reacting bonds alone. A slab's gap and edges are those of the whole thin slab at its k-points, surface states and underside included, so they aren't the material's own. Those points omit Γ, so they can overstate even the slab's gap, and serve only to compare states. Where a molecule has no bound empty level, its LUMO is a state of its box. The dipole is the whole cell's, and is positive where its positive end is on top. Bader's charges are left out where their basins were doubtful, and on a slab with covalent bonds between like atoms, where their signs can mislead. Hirshfeld's are on another scale, and are usually several times smaller. ", "in_order": [{"state": "the surface before the step", "is": "a minimum", "lengths_Å": {"Si49–H67": 1.5}, "stiff_vibrations_per_cm": [2141], "bonded_neighbours_Å": {"Si49": "H67 1.50, Si40 2.35, Si37 2.35, Si39 2.35", "H67": "Si49 1.50"}, "hirshfeld_charges_e": {"Si49": 0.06, "H67": -0.07}, "gap_eV": {"r²SCAN+rVV10": 1.43, "HSE06-D3(BJ)": 1.85}, "band_edges_from_the_vacuum_eV": {"r²SCAN+rVV10": {"highest_filled": -5.05, "lowest_empty": -3.62}, "HSE06-D3(BJ)": {"highest_filled": -5.28, "lowest_empty": -3.43}}, "dipole_e_Å": 0.0}, {"state": "the arriving gas", "is": "a molecule of Si₂Cl₆", "lengths_Å": {"Si73–Cl79": 2.03}, "bonded_neighbours_Å": {"Si73": "Cl80 2.03, Cl78 2.03, Cl79 2.03, Si75 2.33", "Cl79": "Si73 2.03"}, "hirshfeld_charges_e": {"Si73": 0.26, "Cl79": -0.09}, "homo_lumo_gap_eV": {"r²SCAN+rVV10": 6.09, "HSE06-D3(BJ)": 6.83}}, {"state": "the adsorbed complex", "is": "a minimum off the path, the lowest that was found with the gas whole, which may lie at another site", "energy_eV": -0.34, "lengths_Å": {"Si73–Cl79": 2.03, "Cl74–H65": 2.88, "Cl80–H67": 3.02}, "stiff_vibrations_per_cm": [2183], "bonded_neighbours_Å": {"H65": "Si47 1.49", "H67": "Si49 1.49", "Si73": "Cl78 2.03, Cl80 2.03, Cl79 2.03, Si75 2.33", "Cl74": "Si75 2.03", "Cl79": "Si73 2.03", "Cl80": "Si73 2.03"}, "hirshfeld_charges_e": {"H65": -0.08, "H67": -0.08, "Si73": 0.26, "Cl74": -0.05, "Cl79": -0.05, "Cl80": -0.05}, "gap_eV": {"r²SCAN+rVV10": 1.43, "HSE06-D3(BJ)": 1.85}, "dipole_e_Å": 0.04}, {"state": "the path's start", "is": "a minimum", "energy_eV": -0.3, "lengths_Å": {"H67–Cl79": 3.02, "Si73–Si49": 4.52, "Si49–H67": 1.49, "Si73–Cl79": 2.03}}, {"state": "the saddle", "is": "a saddle", "energy_eV": 2.1, "lengths_Å": {"H67–Cl79": 1.74, "Si73–Si49": 2.84, "Si49–H67": 1.81, "Si73–Cl79": 2.72}, "angles_deg": {"Si49–H67–Cl79": 149, "Si73–Cl79–H67": 38, "H67–Si49–Si73": 36, "Cl79–Si73–Si49": 76}, "imaginary_wavenumber_per_cm": 783, "stiff_vibrations_per_cm": [1317], "bonded_neighbours_Å": {"Si49": "H67 1.81, Si39 2.36, Si40 2.36, Si37 2.37, Si73 2.84", "H67": "Si73 1.73, Si49 1.81", "Si73": "H67 1.73, Cl78 2.04, Cl80 2.06, Cl79 2.72, Si75 2.36, Si49 2.84", "Cl79": "Si73 2.72"}, "hirshfeld_charges_e": {"Si49": 0.06, "H67": -0.03, "Si73": 0.23, "Cl79": -0.13}, "gap_eV": {"r²SCAN+rVV10": 1.41, "HSE06-D3(BJ)": 1.83}, "dipole_e_Å": -0.36}, {"state": "the path's end", "is": "a minimum", "energy_eV": 0.35, "lengths_Å": {"H67–Cl79": 1.28, "Si73–Si49": 2.37, "Si49–H67": 5.47, "Si73–Cl79": 5.43}, "stiff_vibrations_per_cm": [2894], "bonded_neighbours_Å": {"Si49": "Si40 2.35, Si39 2.36, Si37 2.37, Si73 2.37", "H67": "Cl79 1.28", "Si73": "Cl80 2.06, Cl78 2.08, Si75 2.36, Si49 2.37", "Cl79": "H67 1.28"}, "hirshfeld_charges_e": {"Si49": 0.0, "H67": 0.07, "Si73": 0.19, "Cl79": -0.09}, "gap_eV": {"r²SCAN+rVV10": 1.42, "HSE06-D3(BJ)": 1.85}, "dipole_e_Å": -0.3}, {"state": "the surface after the step", "is": "a minimum", "lengths_Å": {"Si73–Si49": 2.37}, "bonded_neighbours_Å": {"Si49": "Si40 2.35, Si39 2.36, Si37 2.37, Si73 2.37", "Si73": "Cl80 2.06, Cl78 2.06, Si75 2.36, Si49 2.37"}, "hirshfeld_charges_e": {"Si49": 0.0, "Si73": 0.18}, "gap_eV": {"r²SCAN+rVV10": 1.42, "HSE06-D3(BJ)": 1.85}, "band_edges_from_the_vacuum_eV": {"r²SCAN+rVV10": {"highest_filled": -5.47, "lowest_empty": -4.04}, "HSE06-D3(BJ)": {"highest_filled": -5.74, "lowest_empty": -3.89}}, "dipole_e_Å": -0.26}, {"state": "the leaving gas", "is": "a molecule of HCl", "lengths_Å": {"H67–Cl79": 1.28}, "stiff_vibrations_per_cm": [2974], "bonded_neighbours_Å": {"H67": "Cl79 1.28", "Cl79": "H67 1.28"}, "hirshfeld_charges_e": {"H67": 0.11, "Cl79": -0.11}, "homo_lumo_gap_eV": {"r²SCAN+rVV10": 7.79, "HSE06-D3(BJ)": 8.31}}]}, "structures": {"about": "Positions in Å of the reacting groups and the atoms that hold them, with the vacuum along +z. The slab is periodic in its plane, so two bonded atoms may be printed a cell apart. The minima and saddles are r²SCAN+rVV10's.", "the path's start": "Si37 5.76 5.55 13.76; Si39 7.69 2.21 13.76; Si40 9.61 5.55 13.76; Si49 7.69 4.44 14.50; H67 7.70 4.43 15.99; Si73 7.52 4.44 19.01; Cl74 7.31 2.61 22.07; Si75 7.37 4.50 21.33; Cl76 9.00 5.47 22.07; Cl77 5.68 5.50 21.85; Cl78 5.89 3.47 18.27; Cl79 7.57 6.35 18.31; Cl80 9.22 3.46 18.46", "the saddle": "Si37 5.75 5.55 13.85; Si39 7.70 2.18 13.86; Si40 9.63 5.56 13.83; Si49 7.70 4.42 14.59; H67 7.73 5.29 16.18; Si73 7.63 4.09 17.41; Cl74 10.03 3.21 19.89; Si75 9.21 4.85 18.99; Cl76 10.76 5.93 18.25; Cl77 8.21 5.90 20.41; Cl78 5.69 4.29 18.01; Cl79 7.64 6.79 17.06; Cl80 7.89 2.04 17.38", "the path's end": "Si37 5.78 5.56 13.83; Si39 7.68 2.21 13.80; Si40 9.63 5.55 13.76; Si49 7.73 4.44 14.57; H67 8.92 8.28 18.28; Si73 7.80 4.49 16.94; Cl74 10.83 2.62 18.12; Si75 9.67 4.27 18.38; Cl76 10.84 5.94 18.25; Cl77 8.89 4.21 20.26; Cl78 7.17 6.35 17.62; Cl79 9.23 9.51 18.43; Cl80 6.46 3.11 17.67"}, "run_times": ["search for the step's paths with the learned potential PET-MAD and D3(BJ) (80 atoms): 1,125 s on 16 vCPUs (Intel Xeon).", "first guesses at the step's saddles with the learned potential PET-MAD and D3(BJ) (80 atoms): 332 s on 16 vCPUs (AMD EPYC).", "searches for saddles and their ends with a learned potential, and not DFT, 3 runs (80 atoms): 8 to 73 s each on one shared H100.", "relaxations with a learned potential, and not DFT, 2 runs (78 to 80 atoms): 8 to 14 s each on one shared H100.", "checks of the proposed structures with the learned potential PET-MAD and D3(BJ), 2 runs (80 atoms): 19 to 91 s each on 8 vCPUs (AMD EPYC, Intel Xeon).", "search for the lowest product with the learned potential PET-MAD and D3(BJ) (80 atoms): 206 s on 16 vCPUs (AMD EPYC).", "single points of a molecule or a capped cluster in HSE06-D3(BJ), ωB97M-V, r²SCAN+rVV10, in a triple-zeta basis, in PySCF, 3 runs (2 to 14 atoms): 7 to 69 s each on 8 vCPUs (AMD EPYC).", "single points of a molecule or a capped cluster in HSE06-D3(BJ), ωB97M-V, r²SCAN+rVV10, in a triple-zeta basis, in PySCF, 4 runs (20 to 22 atoms): 179 to 298 s each on 16 vCPUs (AMD EPYC)."]}